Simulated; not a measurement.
{"material": "amorphous AlGaO₃ on 4H-SiC", "family": "amorphous insulators on GaN and silicon carbide", "design": {"channel": "4H-SiC", "host": "Al", "guest": "Ga", "share": 0.5, "nitrogen": 0}, "what": "band alignment of amorphous AlGaO₃ on 4H-SiC(0001)", "method": "The line-up is the mean of 10 stacks in r²SCAN, and the insulator's edges are the median of 6 vibrating cells in dielectric-dependent PBE0. All were quenched with the learned potential PET-MAD. The channel's edges are HSE06's, with spin–orbit coupling. The code is our DFT code, but for the channel's lattice and spin–orbit shift and the permittivity, which are VASP's. The interfaces are abrupt, with no interlayer. A stack has a gap if r²SCAN gives it over 0.3 eV at its one k-point. The others are averaged in, and the barriers are unsound if they are the majority. The optical permittivity is from r²SCAN in VASP.", "check_against_measurements": {"summary": "Barriers for holes were compared with 18 photoemission values from three groups, mostly of simple oxides on GaN. A change of insulator within one group's values was 0.63 eV off, against 1.03 eV for predicting no change, but among the metal oxides alone it was hardly better than predicting no change. Barriers for electrons failed the same check (1.6 eV off, no better than no change), and oxynitrides, the interface's own dipole and the other properties are unchecked.", "properties": {"barrier for holes": {"bar": "missed, with an error in a change of 0.63 eV, where 0.5 was allowed and predicting no change gives 1.03", "least_change_taken_as_resolved": "0.65 eV"}}, "failed": {"barrier for electrons": "an error in a change of 1.63 eV, against a bar of 0.50 and 1.60 for predicting no change"}}, "known_limit": "Against 12 measured cases on GaN and SiC, ten of this method's conduction edges were within about 0.8 eV, as often high as low. MgO's was about 3 eV too low, and that of an oxide of Al and Ti 1.5 eV too high. So a change in the barrier for electrons between insulators was no better than predicting none.", "caveats": ["By our own rule, a cell is partly crystallised if its cations' strongest Bragg peak is over half a perfect crystal's. Glassy ones have 0.15 to 0.4 of it, and some lie between.", "The hybrid's gaps of these glasses can miss those of real films by about 2 eV either way. Silica's is 9.9 eV against a measured 8.9 (Afanas'ev and Stesmans, 2000), and MgO's barriers on GaN are 2.3 eV for holes and 0.1 for electrons, against a measured 1.2 and 2.8 (Supardan and colleagues, 2019)."], "against_photoemission": "This very pair wasn't compared. In the check's Al₂O₃ on 4H-SiC, the insulator's conduction edge over the channel's valence edge is 0.82 eV below one group's measured value, and the barrier for holes is 0.71 eV above one group's measured value. In the check's Al₂Hf₂O₇ on 4H-SiC, the insulator's conduction edge over the channel's valence edge is 0.24 eV below one group's measured value, and the barrier for holes is 1.01 eV above one group's measured value. This design may miss by another amount.", "percent_of_stacks_with_a_gap": 100.0, "channel_gap_ev": 3.137, "values": {"electron_barrier_ev": -0.086, "hole_barrier_ev": 2.776, "insulator_gap_ev": 5.827, "density_g_cm3": 3.887, "optical_permittivity": 2.937}, "standard_errors_of_sampling": {"electron_barrier_ev": 0.154, "hole_barrier_ev": 0.159, "insulator_gap_ev": 0.113, "density_g_cm3": 0.084, "optical_permittivity": 0.05}, "partly_crystallised_but_counted_with_the_rest": {"stacks": "0 of 10", "cells_of_the_glass": "0 of 6"}, "definitions": "The barrier for holes is the channel's valence edge less the insulator's, and that for electrons is the insulator's conduction edge less the channel's. By our own rule, the glass's valence edge passes over one filled level for every 20 anions, which in oxides usually puts it 0.2 to 0.7 eV under the highest, and with nitrogen can put it further. Its conduction edge passes over up to as many empty levels that are spread over fewer than ten atoms.", "run_times": ["r²SCAN and HSE06 on the channel's crystal in our DFT code (8 atoms): 8 s on 16 vCPUs (Intel Xeon).", "melt, quench and vibrations of the glass with PET-MAD, 6 runs (125 atoms): 2,563 to 3,198 s each on 4 vCPUs (AMD EPYC).", "r²SCAN relaxation of the glass in our DFT code, 6 runs (125 atoms): 83 to 258 s each on 16 vCPUs (AMD EPYC).", "levels of the glass in our DFT code, once with HSE06 and twice with dielectric-dependent PBE0, 6 runs (125 atoms): 264 to 330 s each on 16 vCPUs (AMD EPYC).", "melt and quench of the insulator on the channel with PET-MAD, 10 runs (295 atoms): 912 to 1,939 s each on 16 vCPUs (AMD EPYC, Intel Xeon).", "r²SCAN relaxation of the stack in our DFT code, 10 runs (391 atoms): 160 to 506 s each on 16 vCPUs (AMD EPYC, Intel Xeon)."]}